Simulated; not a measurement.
{"formula": "HgP2", "space_group": "Pna2_1", "property": "point defect", "of": {"defect": "Se on P's site", "site": ["P", "4a", 0.0082, 0.7289, 0.1547]}, "method": {"name": "HSE06 supercell at one k-point, with the atoms held where r²SCAN left them after a search in PBEsol, and corrected for its size", "program": "VASP 6.6.1, with our DFT code for the band gap and the permittivities, and pydefect 0.10.1 for the correction", "known_error": "Twenty donors' levels were 0.13 eV from measured ones on average, but the eight deeper than 0.1 eV were 0.3 off and the worst 1.2."}, "notes": ["Charges from +1 to −1 were calculated, in a supercell of 48 atoms whose images lie 10.9 Å apart. There, at one mean-value k-point, away from Γ, VASP relaxed eleven defect structures with PBEsol, and then, with r²SCAN, the best at each charge that the defect held. A relaxation stops, often at its first step in the second functional, once it is predicted to gain under 4 meV more in the first or 8 meV in the second, and that gain is counted. One that runs out of steps may have up to 50 meV left. The size correction (after Kumagai and Oba) uses a static permittivity of 14.2 to 16.3 by axis. Of two sites it is on the one that is lowest at a charge of +1, by 0.21 eV in PBEsol. Its other charges were started only there, and on another site its levels may differ.", "Only the nearest neighbours are listed, so longer bonds may be left out.", "The remaining notes are on the crystal's structure and ground state.", "The gap in r²SCAN is typically 20 to 30% too narrow, by our tests."], "values": {"host_band_gap_eV": 1.92, "stable_charges": [1, -1], "transition_levels": [{"charges": "+1/-1", "above_valence_band_eV": 1.49, "below_conduction_band_eV": 0.43}]}, "structure": {"cell": {"a": 9.863, "b": 5.447, "c": 5.154}, "sites": [["Hg", "4a", 0.1582, 0.1092, 0], ["P", "4a", 0.0082, 0.7289, 0.1547], ["P", "4a", 0.1195, 0.437, 0.3492]], "relaxed_in": "r²SCAN", "starting_structure": "a calculated one from the Open Quantum Materials Database"}, "ground_state": {"method": "r²SCAN", "program": "our DFT code", "energy_above_hull_meV_per_atom": 0, "magnetic_order": "none"}, "notes_on_the_results": {"notes": ["VASP then ran HSE06 on three of the defect's structures and on the perfect cell, with the atoms held. Those are the states that were stable in r²SCAN or might become so, and the hybrid hasn't tested any other charge. The valence-band top is the perfect cell's highest level, moved by r²SCAN's step from its k-point to the true top, and the gap of 1.9 eV is HSE06's by our DFT code. These values leave out spin–orbit coupling, which widens the ground state's gap by 0.02 eV.", "As the Fermi level rises through the gap, the defect's charge goes from +1 to −1. (+1/−1) lies 1.49 eV above the valence-band top and 0.43 eV below the conduction-band bottom. It takes more than one electron at once (negative U), and there the charge 0 lies 0.20 eV higher.", "Counting from the valence-band top, the study from r²SCAN's energies, in the same gap, has (+1/−1) at 1.41 eV.", "At a charge of +1, it has 2 P at 2.27 to 2.34 Å, where P had 2 P at 2.18 to 2.21 Å and 1 Hg at 2.58 Å (of which 1 Hg is now 2.92 Å away). At a charge of −1, it has 1 P at 2.24 Å and 1 Hg at 2.76 Å, where P had 2 P at 2.18 to 2.21 Å and 1 Hg at 2.58 Å (of which 1 P is now 3.49 Å away), and one P atom has moved 1.4 Å away from the defect's site."]}, "run_times": {"this_property": ["Our DFT code, r²SCAN single point (12 atoms, 36 k-points): 10 s on 4 vCPUs (AMD EPYC).", "Our DFT code, HSE06 single point with band energies (12 atoms, 64 k-points, bands at 4 k-points): 1.9 min on 16 vCPUs (AMD EPYC).", "Our DFT code, r²SCAN single point with band energies (12 atoms, 64 k-points, bands at 4 k-points): 13 s on 4 vCPUs (AMD EPYC).", "Our DFT code, r²SCAN DFPT Γ-point phonons, permittivity and Born charges with their ground state (12 atoms, 72 k-points, 196-point k-mesh for the density and further k-points of its own for the field's response): 87 s on 16 vCPUs (AMD EPYC).", "pydefect, finite-size charge corrections, 12 runs: 2 to 3 s each on 4 vCPUs (AMD EPYC), summing to 31 s.", "Its runs, timed or not, include those on the perfect crystal, and the semilocal search for the defect's structures."]}}